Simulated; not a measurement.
{"formula": "KGaH3BP2O10", "space_group": "C2/c", "property": "band gap under pressure", "method": {"name": "r²SCAN, from cells of slightly less and more volume with the shape and atoms relaxed, at 0 K", "program": "dft", "known_error": "In our tests of r²SCAN on nine mostly stiff crystals without moments, the gap's dE/d ln V was on average 1.0 eV from the measured one and its dE/dP 7 meV per GPa, though a soft crystal's error per GPa can be many times that."}, "notes": ["The remaining notes are on the crystal's structure and ground state.", "The gap in r²SCAN is typically 20 to 30% too narrow, by our tests."], "values": {"gap_slope_with_pressure_meV_per_GPa": 95.0, "gap_slope_with_log_volume_eV": -6.17, "least_direct_gap_slope_with_log_volume_eV": -6.17, "hydrostatic_bulk_modulus_GPa": 65.0}, "structure": {"cell": {"a": 10.845, "b": 8.169, "c": 9.292, "beta": 116.41}, "sites": [["K", "4e", 0, 0.1313, 0.25], ["Ga", "4c", 0.25, 0.25, 0], ["H", "4d", 0.25, 0.25, 0.5], ["H", "8f", -0.0055, 0.3064, 0.9235], ["B", "4e", 0, 0.5432, 0.25], ["P", "8f", 0.2356, 0.0659, 0.6862], ["O", "8f", 0.063, 0.3559, 0.8966], ["O", "8f", 0.1044, 0.4357, 0.2424], ["O", "8f", 0.1778, 0.0987, 0.1053], ["O", "8f", 0.1812, 0.2085, 0.5651], ["O", "8f", 0.1938, 0.0948, 0.82]], "relaxed_in": "r²SCAN", "starting_structure": "a measured one from the Crystallography Open Database"}, "ground_state": {"method": "r²SCAN", "program": "dft", "energy_above_hull_meV_per_atom": 0, "band_gap_eV": 5.89, "magnetic_order": "none"}, "notes_on_the_results": {"notes": ["With 2% less and more volume (steps of 0.02 in ln V), and the shape and atoms relaxed, the pressure changes by +1.36 and −1.24 GPa, which is a bulk modulus of 65.0 GPa. Each 1% of volume changes a by 0.41%, b by 0.35% and c by 0.15%, and the angles too.", "The r²SCAN gap changes by +123 meV when squeezed and by −124 meV when stretched, so dE/d ln V is −6.17 eV and dE/dP is 95.0 meV per GPa.", "The gap stays direct, so the least direct gap has nearly the same slope."]}, "run_times": {"this_property": ["r²SCAN relaxation in a fixed cell, 9 runs (36 atoms, 120 k-points): from 20 s (2 steps) to 53 s (7 steps) on 16 vCPUs (AMD EPYC), summing to 4.7 min.", "r²SCAN single point with band energies, 3 runs (36 atoms, 32 k-points, bands at 37 k-points): 11 to 14 s each on 16 vCPUs (AMD EPYC), summing to 37 s.", "Together these used 85 vCPU-minutes."]}}